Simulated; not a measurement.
{"formula": "MgRuCuGa", "space_group": "Pmmm", "property": "optical response and colour of a metal", "method": {"name": "r²SCAN", "program": "dft", "known_error": "In our tests on 21 metals, its reflectance near 633 nm missed the measured one by 4 percentage points in the median, but by 19 to 28 in copper, TiN and AuAl₂, and in an earlier test by 38 in VN."}, "notes": ["The spectrum is that of independent particles, without local fields or spin–orbit coupling. The free electrons' damping isn't calculated, but taken as 0.1 eV. The transitions between bands are smeared by 0.1 eV, and their lifetimes, which would smooth peaks and dips, are left out.", "A reflectance is a flat surface's at normal incidence, and the colour is that of its mirror reflection in daylight. They and ε are means over polarisations. The film is free-standing and has that mean ε, and the sunlight is AM1.5G. The sphere is far smaller than the wavelength, and a value for a range is a mean over photon energy. The dip is the lowest clear local minimum from 390 to 750 nm, and its place is only rough.", "r²SCAN puts the filled d bands of Cu too high, so any transitions from them begin too low, in a true metal by some tenths of an eV.", "The lowest plasmon is taken as the first energy at which ε₁ rises through zero with an ε₂ under 2, or under 5 if that zero is sharp. The strongest peak of energy loss can lie far higher. Over 8 eV ε₁ often grazes zero, so the plasmon can be many eV wide, and another zero could have counted. Its energy hasn't been tested against measurement."], "values": {"unscreened_plasma_energy_of_free_electrons_eV": 5.26, "least_unscreened_plasma_energy_over_polarisations_eV": 4.62, "polarisation_of_plasmon_and_onset": "along c", "lowest_plasmon_eV": 17.17, "interband_onset_eV": null, "reflectance_percent": {"450 nm": 40, "550 nm": 39, "633 nm": 48, "650 nm": 50}, "permittivity_at_633_nm": {"ε1": -0.76, "ε2": 9.0}, "dip_in_reflectance": {"wavelength_nm": 510, "reflectance_percent": 37}, "interband_ε2": {"0.5 eV": 27, "0.75 eV": 31, "1 eV": 26, "1.25 eV": 22, "1.5 eV": 16, "2 eV": 8.5, "3 eV": 16, "5 eV": 10}, "plasmonic_quality_−ε1/ε2_at_633_nm": 0.08, "colour_CIELAB": {"L*": 70, "a*": 8, "b*": 1, "C*": 8}, "sunlight_absorbed_by_an_opaque_piece_percent": 44, "daylight_through_a_10_nm_film_percent": 43, "width_of_hyperbolic_range_eV": 0.0, "absorption_of_a_small_sphere_in_water_um2_per_um3": {"400 to 700 nm": 18, "700 to 1350 nm": 6.7}, "mean_interband_ε2_from_800_to_2500_nm": 25}, "structure": {"cell": {"a": 3.21, "b": 4.085, "c": 4.209}, "sites": [["Mg", "1a", 0, 0, 0], ["Ru", "1d", 0.5, 0, 0.5], ["Cu", "1f", 0.5, 0.5, 0], ["Ga", "1g", 0, 0.5, 0.5]], "relaxed_in": "r²SCAN", "starting_structure": "a calculated one from the Alexandria database"}, "ground_state": {"method": "r²SCAN", "program": "dft", "energy_above_hull_meV_per_atom": 37, "magnetic_order": "none"}, "notes_on_the_results": {"notes": ["The free electrons' plasma energy is 5.26 eV (4.6 along a, 5.4 along b and 5.7 along c). The plasmon is given for light polarised along c, where the crystal conducts best. That polarisation's ε₁ first rises through zero at 2.30 eV, but with an ε₂ of 7.9 that is too damped to count as a plasmon. The lowest zero that is sharp, or has little loss, is the plasmon at 17.17 eV.", "Up to 8 eV, the mean ε₂ of the transitions between bands has local peaks of 32 at 0.7 eV and 16 at 3.0 eV. For light polarised along c, the ε₂ of the transitions between bands is already over 1 at 0.3 eV, the lowest energy that is looked at, so no onset is given. A clear window, in which it stays under 1 just above the plasmon, is looked for only where the plasmon lies under 5 eV.", "At 633 nm, by axis, ε is 7.2 + 9.6i along a, −3.4 + 8.7i along b and −6.1 + 8.7i along c. Depending on the polarisation, it reflects 36% along a, 50% along b and 59% along c, a contrast of 23 points.", "Between 0.5 and 5 eV, a small sphere of it in water absorbs with its most prominent peak at 2.12 eV, where its cross-section for each volume is 21 μm² per μm³ and ε is −2.9 + 7.8i for the polarisation that absorbs most. By 5 eV that cross-section has risen further, to 40. The sphere's plasmon needs ε₁ near −3.5 and a small ε₂.", "From 3.31 eV to 4.57 eV, ε₁ is negative for one polarisation and positive for another, and that is the widest of several such stretches. But to count as hyperbolic it has to be larger in size than ε₂ in both, and no such range is 0.05 eV wide. Within that stretch it comes nearest at 4.04 eV, where ε is −2.9 + 11i along a, 3.0 + 10i along b and 0.43 + 7.4i along c."]}, "run_times": {"this_property": ["r²SCAN single point with independent-particle optics (4 atoms, 980 k-points, 245-point k-mesh for the optics, 54 bands, k·p interpolation between the k-points): 41 s on 4 vCPUs (AMD EPYC)."]}}